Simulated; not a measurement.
{"formula": "CoF2", "space_group": "P4_2/mnm", "property": "relaxed structure and ground state", "method": {"name": "vdW-DF3-opt2", "program": "VASP 6.6.1", "in_general": "The crystal is relaxed with density functional theory in VASP, a plane-wave PAW code, using vdW-DF3-opt2, a nonlocal van der Waals functional, with spin. DFT starts from a learned potential's guess (PET-MAD or PET-OMat) where that lies near the starting structure, and from the starting structure too where the guess goes far. A few collinear magnetic orders are tried wherever a moment survives, and the relaxation keeps the starting symmetry unless such an order lowers it. All this is at 0 K, for perfectly ordered crystals, without zero-point energy, spin–orbit coupling or a Hubbard U. VASP gives the energies, forces and stresses, and our own optimiser moves the atoms and the cell, with the stress corrected for the finite cutoff.", "caveats": ["This functional's exchange is a GGA's, which makes a magnetic insulator's gap far too narrow, or closes it. In our test rev-vdW-DF2 gave NiCl₂ 1.0 eV, where HSE06 gave 4.2."]}, "notes": ["This functional's exchange is a GGA's, which makes a magnetic insulator's gap far too narrow, or closes it. In our test rev-vdW-DF2 gave NiCl₂ 1.0 eV, where HSE06 gave 4.2."], "values": {"volume_Å3_per_atom": 11.58, "density_g_per_cm3": 4.63, "formation_energy_eV_per_atom": -1.795, "band_gap_eV": 0.39, "least_direct_gap_eV": 0.47, "magnetic_order": "antiferromagnetic", "net_spin_moment_μB_per_formula_unit": 0.0, "largest_atomic_spin_moment_μB": 2.51}, "structure": {"cell": {"a": 4.644, "c": 3.221}, "sites": [["Co", "2a", 0, 0, 0], ["F", "4f", 0.3037, 0.3037, 0]], "relaxed_in": "vdW-DF3-opt2", "starting_structure": "a measured one from the Crystallography Open Database", "before_relaxation": {"space_group": "P4_2/mnm", "cell": {"a": 4.696, "c": 3.179}, "sites": [["Co", "2a", 0, 0, 0], ["F", "4f", 0.3034, 0.3034, 0]]}}, "measured": ["Measured at 293 K: a = 4.696 Å and c = 3.179 Å (O'Toole and Streltsov, Acta Crystallographica B, 2001; COD 2103614). The relaxed volume is 0.9% smaller. In the measured cell, the relaxed fractional coordinates put every atom within 0.01 Å of its measured place."], "notes_on_the_results": {"notes": ["Relaxed CoF₂: space group P4_2/mnm, 6 atoms in the primitive cell, 11.58 Å³ per atom, 4.63 g/cm³", "Neighbours: Co has 6 F (2 at 1.99 and 4 at 2.06 Å) [CoF₆ octahedron, angles 77 to 103°]. F has 3 Co (1 at 1.99 and 2 at 2.06 Å). The shortest Co–Co distance is 3.22 Å.", "Formation energy: −1.795 eV per atom, from ferromagnetic hcp Co (space group P6_3/mmc) and F₂ molecules.", "Magnetism: antiferromagnetic, with no net moment. Spins are opposed in all of the Co–Co pairs at 3.22 Å and in half at 3.66 Å. The spins form alternating (101) layers, 2.6 Å apart. The moments within atomic spheres, whose radii are about 0.4 of each atom's shortest bond and so grow with it, are Co ±2.51, F ±0.05 μB.", "This is the lowest state found from 12 collinear starts. On the structure relaxed from parallel spins, rougher runs with fewer k-points give the states these energies in meV per Co, by the share of Co–Co pairs that are opposed: all at 3.22 Å and 3/4 at 4.64 Å, −11.7; all at 3.22 Å and 1/4 at 4.64 Å, −11.6; this order (all at 3.22 Å and half at 4.64 Å), −11.4; half at 3.22 Å and none at 4.64 Å, −10.2; parallel, 0. With each relaxed and with the full k-points, this state lies 12.1 meV per Co below parallel spins. The order that is lowest in the list ends 0.9 meV per Co above this one. The list leaves out further states, from −10.1 up.", "This order strains the crystal by up to 0.4% and shifts atoms by up to 0.01 Å, which is averaged out in the structure above.", "Band gap (vdW-DF3-opt2): 0.39 eV, indirect. The least direct gap is 0.47 eV. That is in the zone of the magnetic cell, which is twice as large as the crystal's primitive cell and folds its bands."]}, "run_times": {"this_calculation": ["VASP, vdW-DF3-opt2 single point, 14 runs: from 9 s (6 atoms, 175 k-points, light settings) to 2.6 min (12 atoms, 64 k-points, spin-polarised, light settings) on 16 vCPUs, summing to 15 min.", "VASP, vdW-DF3-opt2 single point, 5 runs (24 atoms, spin-polarised): from 2.5 min (32 k-points, light settings) to 13 min (96 k-points) on 32 vCPUs, summing to 26 min.", "The learned potential PET-OMat, finite-difference Hessian to precondition DFT's relaxation, 4 runs: from 7 s (12 atoms) to 17 s (24 atoms) on 4 vCPUs (AMD EPYC), summing to 51 s.", "VASP, vdW-DF3-opt2 relaxation, 3 runs (spin-polarised): from 62 s (6 atoms, 128 k-points, 4 steps) to 14 min (12 atoms, 192 k-points, 3 steps) on 16 vCPUs (AMD EPYC), summing to 17 min.", "VASP, vdW-DF3-opt2 relaxation (24 atoms, 32 k-points, spin-polarised, 3 steps): 12 min on 32 vCPUs (AMD EPYC).", "VASP, vdW-DF3-opt2 single point with band energies (12 atoms, 192 k-points, bands at 306 k-points, spin-polarised): 16 min on 16 vCPUs (AMD EPYC).", "Together these used 33 vCPU-hours."]}}